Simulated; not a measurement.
{"formula": "Li2CuNiF6", "space_group": "P2_1/c", "property": "altermagnetism and spin splitting", "method": {"name": "r²SCAN+U (U = 3 eV on Cu and 2.4 eV on Ni)", "program": "dft", "known_error": "Its classing of a given order agreed with a second analysis for all 137 antiferromagnets in our tests, and r²SCAN overstated the largest splitting by 40% in the one metal that we set against photoemission (Yang et al., arXiv:2405.12575)."}, "notes": ["These values belong to the calculated collinear order, which may well not be the real one, and another order would have others.", "In the calculated order, spins are opposed in all of the Cu–Ni pairs at 3.58 Å and in none at 3.92 Å. The real crystal's pattern can be another.", "The remaining notes are on the crystal's structure and ground state.", "In our tests on five chlorides and bromides, the gap in r²SCAN with a U was up to 1.5 eV too narrow. We have tested no fluoride, whose gap may be several eV too narrow.", "r²SCAN+U can choose the wrong magnetic order, or give one to a crystal that really has none.", "Where Cu is beyond divalent, the gap and the moments can be false: r²SCAN with a U gave both to LaCuO₃, whose films are paramagnetic metals (Wang et al., arXiv:2504.07369, 2025)."], "caution": "The crystal's structure or ground state is in some doubt; see the notes after the results.", "values": {"is_altermagnet": true, "largest_spin_moment_within_a_sphere_μB": 1.74, "wave_type": "d", "mean_splitting_in_the_top_1_eV_of_filled_states_eV": 0.013, "mean_splitting_in_the_bottom_1_eV_of_empty_states_eV": 0.005, "largest_splitting_in_those_filled_states_eV": 0.083, "is_clearly_below_other_sorts_of_order": false, "best_other_order_less_best_altermagnet_meV_per_magnetic_atom": 0.1}, "structure": {"cell": {"a": 4.993, "b": 5.13, "c": 9.191, "beta": 121.53}, "sites": [["Li", "4e", 0.2482, 0.0341, 0.7396], ["Cu", "2a", 0, 0, 0], ["Ni", "2d", 0.5, 0, 0.5], ["F", "4e", 0.0956, 0.1792, 0.436], ["F", "4e", 0.2377, 0.6728, 0.4127], ["F", "4e", 0.4102, 0.1062, 0.2694]], "relaxed_in": "r²SCAN+U (U = 3 eV on Cu and 2.4 eV on Ni)", "starting_structure": "a calculated one from the Alexandria database"}, "ground_state": {"method": "r²SCAN+U", "program": "dft", "energy_above_hull_meV_per_atom": 23, "magnetic_order": "antiferromagnetic", "kind_of_order_is_decided_in_this_method": false}, "notes_on_the_results": {"notes": ["It is an altermagnet, of d-wave type. No translation or inversion takes one spin's atoms to the other's, but a twofold screw rotation does. So the two spins' bands are split, with a sign that changes across two surfaces through Γ. Of the orders that were searched, the best that isn't an altermagnet lies within 0.5 meV per Cu or Ni atom of it, which is too close to rank. That compares the best order of each sort on the structure and k-points of the search's rougher runs, and so leaves out what each gains by relaxing. An order that alternates from cell to cell is no altermagnet. For each of the 7 distinct ways to double the cell, the one that is most like this order was also run, with no atom moved from this order's own relaxed structure. The lowest of those, which alternates across the (001) planes, lies within 0.5 meV per Cu or Ni atom of it, which is too close to rank. The energy that is given for the best other order counts the lowest of the doubled cells too.", "The splittings leave out spin–orbit coupling, and are between each band and the same band of the other spin at its k-point. A mean splitting is over a mesh of 1,009 k-points that is skewed to keep off the planes where symmetry allows no splitting. The largest splitting found in the top 1 eV of the filled states is 0.083 eV, between −0.60 and −0.51 eV from the valence top, at a point near k = (0.31, 0.26, 0.09). Bands are paired in order of energy, which understates a splitting where they cross. Here k is in the reciprocal axes of the conventional cell.", "The remaining notes are on the crystal's structure and ground state.", "The magnetic order is undecided, since the lowest states are too close to rank with confidence.", "The gap depends on the order: in r²SCAN+U and on the same k-points, another state, with a net moment of 1.0 μB per formula unit, has a gap that is 0.16 eV narrower."]}, "run_times": {"this_property": ["r²SCAN+U single point with band energies, 2 runs (20 atoms, 192 k-points, bands at 252 k-points, spin-polarised): 46 to 62 s each on 16 vCPUs (Intel Xeon).", "r²SCAN+U single point, 8 runs (spin-polarised): from 14 s (20 atoms, 128 k-points) to 75 s (40 atoms, 64 k-points) on 16 vCPUs (Intel Xeon), summing to 6.2 min.", "Together these used 2.1 vCPU-hours."]}}